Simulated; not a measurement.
{"material": "Mo₂B on diamond(110)", "family": "contacts to diamond", "design": {"semiconductor": "diamond", "face": "(110)", "contact": "Mo2B", "termination": null}, "name": "Mo₂B on diamond(110)", "semiconductor": "diamond", "semiconductor_face": "(110)", "contact": "Mo2B", "contact_structure": "relaxed from COD 1511240", "contact_space_group": "I4/mcm", "spin": "none, so any magnetic order is left out", "terminating_element": null, "segregated_element": null, "method": "Periodic cells of alternating semiconductor and contact, each with two interfaces and its own orientation of the contact, which takes the strain. The learned potential PET-MAD chose each cell's endings and arrangement. Our DFT code then relaxed all but the semiconductor's middle in r²SCAN (PAW, 480 eV). A barrier joins r²SCAN's Fermi level to the bulk's HSE06 band edges through the electrostatic potential in that middle, with spin–orbit coupling in the valence edge. It and the interface energy are means of the cell's two interfaces. The interface energy is against the bulk semiconductor and the strained contact, whose strain energy is the learned potential's, at the chemical potentials given, which are in the middle of any range that is left free, and against the pure element for any added atoms. That with no reservoir has each cell at the potentials that favour it least, of those that the two crystals allow. A relaxation has settled once its forces are under 0.12 eV/Å and the next step promises under 0.03 eV, or once they are under 0.35 eV/Å and two steps have gained under 0.03 eV.", "check_against_measurements": {"summary": "This method failed its comparison with measurements on such contacts. Against published hole barriers of 38 contacts on bare or terminated diamond, it was 0.62 eV off (root mean square), and 0.31 eV too high on average. The difference between two contacts or terminations was 0.66 eV off, which ties with the 0.67 eV of predicting none. Compounds and interface energies are unchecked. That comparison came before terminated faces were made to keep their order, and a rerun of most of those cases was no better. The calculated gap is 5.30 eV, against a measured 5.47 (as quoted by Baumann and Nemanich, Journal of Applied Physics 83, 2072, 1998). So these values are this method's, and aren't known to be a real contact's.", "properties": {}}, "notes": ["with one cell, the barrier is that of the arrangement found, and another search could give a different one", "every interface is clean and at 0 K; the search lets the outer 3 to 4 Å of each crystal mix, which for a reactive metal can take up most or all of the contact, as that may be only 11 Å thick", "the search is short and can miss the lowest arrangement, and the barriers have no image lowering or band bending", "the k-mesh is shifted to leave out the zone's centre, so states at a band's very edge aren't sampled; a negative barrier means that the Fermi level lies in the band, and its size is rough", "VASP supplied the band edges' small steps from the k-mesh to the true extrema, and the spin–orbit shift"], "electron_barrier_eV": 4.11, "hole_barrier_eV": 1.19, "hse06_band_gap_eV": 5.3, "interface_energy_J_per_m2": 4.52, "interface_energy_with_no_reservoir_J_per_m2": 4.67, "values_are": "means over the cells", "cells_without_a_result": 0, "barrier_standard_error_eV": 0.14, "barrier_standard_error_is": "from the 0.14 eV by which such a contact's cells usually scatter", "chemical_potentials_against_the_elements_eV": {"C": 0.0, "Mo": -0.25, "B": -0.49}, "cells": [{"contact_face": "(100)", "contact_strains_percent": [6.0, -3.6], "area_angstrom2": 53.8, "formula": "C144B18Mo40", "electron_barrier_eV": 4.11, "hole_barrier_eV": 1.19, "interface_energy_J_per_m2": 4.52, "k_mesh": [6, 4, 1], "largest_force_eV_per_angstrom": 0.196, "relaxation_settled": true, "thickest_mixed_layer_angstrom": 0.0, "contact_atoms": 58, "contact_atoms_over_3.6_angstrom_from_the_semiconductors": 36, "structure_from_the_learned_potential": {"lattice_angstrom": [[5.035, 0.0, 0.0], [0.0, 10.682, 0.0], [1.25, -4.298, 28.988]], "species": ["B", "B", "B", "B", "Mo", "Mo", "Mo", "Mo", "Mo", "Mo", "Mo", "Mo", "B", "B", "C", "C", "C", "C", "C", "C", "C", "C", "C", "C", "C", "C", "C", "C", "C", "C", "C", "C", "C", "C", "C", "C", "C", "C", "C", "C", "C", "C", "C", "C", "C", "C", "C", "C", "C", "C", "C", "C", "C", "C", "C", "C", "C", "C", "C", "C", "C", "C", "C", "C", "C", "C", "C", "C", "C", "C", "C", "C", "C", "C", "C", "C", "C", "C", "C", "C", "C", "C", "C", "C", "C", "C", "C", "C", "C", "C", "C", "C", "C", "C", "C", "C", "C", "C", "C", "C", "C", "C", "C", "C", "C", "C", "C", "C", "C", "C", "C", "C", "C", "C", "C", "C", "C", "C", "C", "C", "C", "C", "C", "C", "C", "C", "C", "C", "C", "C", "C", "C", "C", "C", "C", "C", "C", "C", "C", "C", "C", "C", "C", "C", "C", "C", "C", "C", "C", "C", "C", "C", "C", "C", "C", "C", "C", "C", "Mo", "Mo", "Mo", "Mo", "Mo", "Mo", "Mo", "Mo", "B", "B", "B", "B", "Mo", "Mo", "Mo", "Mo", "Mo", "Mo", "Mo", "Mo", "B", "B", "B", "B", "Mo", "Mo", "Mo", "Mo", "Mo", "Mo", "Mo", "Mo", "B", "B", "B", "B", "Mo", "Mo", "Mo", "Mo", "Mo", "Mo", "Mo", "Mo"], "cartesian_positions_angstrom": [[0.208, 6.376, -10.463], [2.33, 6.376, -10.464], [0.321, 0.888, -10.481], [2.218, 0.889, -10.481], [3.788, 2.548, -9.935], [3.79, 8.166, -9.398], [1.272, 4.52, -9.509], [1.273, 9.811, -9.099], [3.789, 5.512, -8.819], [1.271, 1.992, -8.752], [1.27, 7.142, -8.583], [3.796, 0.132, -8.586], [4.718, 3.524, -8.221], [2.857, 3.524, -8.218], [3.786, 8.96, -7.021], [1.268, 8.919, -6.995], [2.523, 9.797, -6.97], [5.048, 9.795, -6.962], [0.026, 6.202, -6.877], [1.274, 5.391, -6.881], [2.519, 6.207, -6.884], [5.015, 2.613, -6.891], [2.563, 2.604, -6.889], [3.792, 1.691, -6.863], [3.787, 5.399, -6.784], [1.268, 1.79, -6.766], [3.788, 8.031, -5.726], [1.271, 8.029, -5.699], [5.044, 7.162, -5.692], [2.533, 7.157, -5.69], [1.268, 4.414, -5.703], [2.526, 10.666, -5.67], [0.008, 10.671, -5.667], [2.536, 3.559, -5.661], [5.039, 3.557, -5.653], [3.789, 4.441, -5.646], [3.784, 0.855, -5.64], [1.268, 0.858, -5.637], [3.79, 8.907, -4.425], [1.262, 5.348, -4.422], [2.525, 6.24, -4.414], [5.039, 6.245, -4.423], [1.27, 8.904, -4.415], [2.528, 9.788, -4.413], [5.049, 9.79, -4.416], [3.785, 5.347, -4.399], [0.002, 2.663, -4.399], [2.522, 2.669, -4.402], [3.778, 1.772, -4.397], [1.264, 1.777, -4.389], [0.0, 7.121, -3.147], [3.777, 4.451, -3.147], [0.0, 0.0, -3.147], [3.777, 8.011, -3.147], [0.0, 3.561, -3.147], [3.777, 0.89, -3.147], [2.518, 7.121, -3.147], [1.259, 4.451, -3.147], [2.518, 0.0, -3.147], [1.259, 8.011, -3.147], [2.518, 3.561, -3.147], [1.259, 0.89, -3.147], [1.259, 8.902, -1.888], [0.0, 6.231, -1.888], [1.259, 1.78, -1.888], [0.0, 9.792, -1.888], [1.259, 5.341, -1.888], [0.0, 2.67, -1.888], [3.777, 8.902, -1.888], [2.518, 6.231, -1.888], [3.777, 1.78, -1.888], [2.518, 9.792, -1.888], [3.777, 5.341, -1.888], [2.518, 2.67, -1.888], [2.518, 0.0, -0.629], [1.259, 8.011, -0.629], [2.518, 3.561, -0.629], [1.259, 0.89, -0.629], [2.518, 7.121, -0.629], [1.259, 4.451, -0.629], [0.0, 0.0, -0.629], [3.777, 8.011, -0.629], [0.0, 3.561, -0.629], [3.777, 0.89, -0.629], [0.0, 7.121, -0.629], [3.777, 4.451, -0.629], [3.777, 1.78, 0.629], [2.518, 9.792, 0.629], [3.777, 5.341, 0.629], [2.518, 2.67, 0.629], [3.777, 8.902, 0.629], [2.518, 6.231, 0.629], [1.259, 1.78, 0.629], [0.0, 9.792, 0.629], [1.259, 5.341, 0.629], [0.0, 2.67, 0.629], [1.259, 8.902, 0.629], [0.0, 6.231, 0.629], [0.0, 3.561, 1.888], [3.777, 0.89, 1.888], [0.0, 7.121, 1.888], [3.777, 4.451, 1.888], [0.0, 0.0, 1.888], [3.777, 8.011, 1.888], [2.518, 3.561, 1.888], [1.259, 0.89, 1.888], [2.518, 7.121, 1.888], [1.259, 4.451, 1.888], [2.518, 0.0, 1.888], [1.259, 8.011, 1.888], [1.259, 5.341, 3.147], [0.0, 2.67, 3.147], [1.259, 8.902, 3.147], [0.0, 6.231, 3.147], [1.259, 1.78, 3.147], [0.0, 9.792, 3.147], [3.777, 5.341, 3.147], [2.518, 2.67, 3.147], [3.777, 8.902, 3.147], [2.518, 6.231, 3.147], [3.777, 1.78, 3.147], [2.518, 9.792, 3.147], [2.522, 0.003, 4.383], [3.787, 8.003, 4.399], [0.009, 0.01, 4.4], [2.529, 7.122, 4.405], [1.273, 8.008, 4.397], [0.008, 3.557, 4.401], [3.781, 0.892, 4.412], [3.79, 4.46, 4.41], [1.268, 0.897, 4.413], [0.014, 7.125, 4.416], [1.263, 4.458, 4.411], [2.527, 3.566, 4.431], [2.526, 9.768, 5.62], [5.044, 9.765, 5.627], [3.782, 8.904, 5.638], [1.27, 8.904, 5.638], [0.002, 2.65, 5.665], [3.79, 5.373, 5.672], [2.525, 6.24, 5.673], [1.262, 5.372, 5.671], [3.78, 1.783, 5.702], [1.259, 1.785, 5.702], [2.52, 2.646, 5.724], [5.044, 6.248, 5.713], [2.521, 0.009, 6.765], [0.004, 3.607, 6.793], [3.772, 4.425, 6.868], [1.271, 4.428, 6.871], [0.003, 10.635, 6.892], [3.797, 0.811, 6.903], [1.244, 0.81, 6.901], [1.267, 8.025, 6.9], [3.783, 8.025, 6.901], [2.524, 7.166, 6.926], [2.521, 3.586, 6.959], [0.008, 7.179, 6.997], [0.007, 9.048, 8.474], [2.517, 5.472, 8.485], [2.523, 0.197, 8.73], [0.002, 4.001, 8.74], [0.007, 1.149, 8.943], [2.525, 8.122, 8.956], [0.003, 6.499, 9.284], [2.52, 2.901, 9.326], [0.939, 10.161, 10.305], [4.098, 10.159, 10.305], [3.57, 4.708, 10.346], [1.466, 4.708, 10.348], [2.518, 6.567, 11.09], [5.035, 2.984, 11.225], [0.001, 8.279, 11.206], [2.52, 1.127, 11.23], [2.52, 9.253, 11.929], [2.52, 3.852, 12.148], [-0.0, 0.414, 12.154], [0.0, 5.645, 12.047], [1.416, 2.09, 13.049], [1.413, 7.42, 12.954], [3.619, 2.089, 13.05], [3.623, 7.42, 12.954], [2.518, 0.273, 13.996], [2.519, 5.624, 13.995], [0.001, 9.144, 13.847], [0.001, 3.798, 13.951], [0.002, 1.233, 14.785], [0.003, 6.527, 14.706], [2.518, 3.05, 14.921], [2.517, 8.37, 14.796], [3.984, 4.744, 15.822], [3.939, 10.084, 15.706], [1.054, 4.743, 15.823], [1.096, 10.084, 15.707], [5.037, 2.943, 16.823], [5.037, 8.248, 16.582], [2.519, 1.122, 16.654], [2.519, 6.414, 16.624], [2.52, 3.909, 17.659], [2.52, 9.19, 17.407], [5.036, 5.736, 17.706], [5.036, 0.339, 17.542]]}, "structure_relaxed_in_r2scan": {"lattice_angstrom": [[5.035, 0.0, 0.0], [0.0, 10.682, 0.0], [1.262, -4.318, 29.041]], "species": ["B", "B", "B", "B", "Mo", "Mo", "Mo", "Mo", "Mo", "Mo", "Mo", "Mo", "B", "B", "C", "C", "C", "C", "C", "C", "C", "C", "C", "C", "C", "C", "C", "C", "C", "C", "C", "C", "C", "C", "C", "C", "C", "C", "C", "C", "C", "C", "C", "C", "C", "C", "C", "C", "C", "C", "C", "C", "C", "C", "C", "C", "C", "C", "C", "C", "C", "C", "C", "C", "C", "C", "C", "C", "C", "C", "C", "C", "C", "C", "C", "C", "C", "C", "C", "C", "C", "C", "C", "C", "C", "C", "C", "C", "C", "C", "C", "C", "C", "C", "C", "C", "C", "C", "C", "C", "C", "C", "C", "C", "C", "C", "C", "C", "C", "C", "C", "C", "C", "C", "C", "C", "C", "C", "C", "C", "C", "C", "C", "C", "C", "C", "C", "C", "C", "C", "C", "C", "C", "C", "C", "C", "C", "C", "C", "C", "C", "C", "C", "C", "C", "C", "C", "C", "C", "C", "C", "C", "C", "C", "C", "C", "C", "C", "Mo", "Mo", "Mo", "Mo", "Mo", "Mo", "Mo", "Mo", "B", "B", "B", "B", "Mo", "Mo", "Mo", "Mo", "Mo", "Mo", "Mo", "Mo", "B", "B", "B", "B", "Mo", "Mo", "Mo", "Mo", "Mo", "Mo", "Mo", "Mo", "B", "B", "B", "B", "Mo", "Mo", "Mo", "Mo", "Mo", "Mo", "Mo", "Mo"], "cartesian_positions_angstrom": [[0.174, 6.397, -10.509], [2.342, 6.396, -10.509], [0.335, 0.889, -10.507], [2.181, 0.889, -10.508], [3.775, 2.488, -9.96], [3.776, 8.16, -9.342], [1.258, 4.536, -9.581], [1.258, 9.812, -8.963], [3.776, 5.466, -8.876], [1.258, 1.998, -8.775], [1.258, 7.104, -8.62], [3.776, 0.15, -8.627], [4.731, 3.521, -8.239], [2.82, 3.521, -8.239], [3.776, 8.944, -7.005], [1.258, 8.942, -6.964], [2.526, 9.794, -6.933], [5.026, 9.794, -6.934], [0.02, 6.21, -6.862], [1.258, 5.42, -6.827], [2.496, 6.21, -6.862], [4.995, 2.61, -6.901], [2.556, 2.609, -6.9], [3.776, 1.696, -6.869], [3.776, 5.396, -6.799], [1.257, 1.793, -6.789], [3.775, 8.023, -5.711], [1.258, 8.03, -5.691], [5.033, 7.167, -5.688], [2.518, 7.166, -5.687], [1.257, 4.406, -5.694], [2.513, 10.678, -5.667], [0.002, 10.677, -5.668], [2.521, 3.553, -5.66], [5.031, 3.551, -5.658], [3.777, 4.434, -5.66], [3.776, 0.859, -5.64], [1.257, 0.871, -5.644], [3.777, 8.906, -4.423], [1.259, 5.355, -4.416], [2.522, 6.242, -4.412], [5.031, 6.242, -4.414], [1.259, 8.909, -4.412], [2.517, 9.787, -4.409], [5.037, 9.787, -4.41], [3.776, 5.342, -4.402], [-0.003, 2.66, -4.399], [2.518, 2.662, -4.401], [3.774, 1.769, -4.395], [1.258, 1.777, -4.387], [0.0, 7.121, -3.147], [3.777, 4.451, -3.147], [0.0, 0.0, -3.147], [3.777, 8.011, -3.147], [0.0, 3.561, -3.147], [3.777, 0.89, -3.147], [2.518, 7.121, -3.147], [1.259, 4.451, -3.147], [2.518, 0.0, -3.147], [1.259, 8.011, -3.147], [2.518, 3.561, -3.147], [1.259, 0.89, -3.147], [1.259, 8.902, -1.888], [0.0, 6.231, -1.888], [1.259, 1.78, -1.888], [0.0, 9.792, -1.888], [1.259, 5.341, -1.888], [0.0, 2.67, -1.888], [3.777, 8.902, -1.888], [2.518, 6.231, -1.888], [3.777, 1.78, -1.888], [2.518, 9.792, -1.888], [3.777, 5.341, -1.888], [2.518, 2.67, -1.888], [2.518, 0.0, -0.629], [1.259, 8.011, -0.629], [2.518, 3.561, -0.629], [1.259, 0.89, -0.629], [2.518, 7.121, -0.629], [1.259, 4.451, -0.629], [0.0, 0.0, -0.629], [3.777, 8.011, -0.629], [0.0, 3.561, -0.629], [3.777, 0.89, -0.629], [0.0, 7.121, -0.629], [3.777, 4.451, -0.629], [3.777, 1.78, 0.629], [2.518, 9.792, 0.629], [3.777, 5.341, 0.629], [2.518, 2.67, 0.629], [3.777, 8.902, 0.629], [2.518, 6.231, 0.629], [1.259, 1.78, 0.629], [0.0, 9.792, 0.629], [1.259, 5.341, 0.629], [0.0, 2.67, 0.629], [1.259, 8.902, 0.629], [0.0, 6.231, 0.629], [0.0, 3.561, 1.888], [3.777, 0.89, 1.888], [0.0, 7.121, 1.888], [3.777, 4.451, 1.888], [0.0, 0.0, 1.888], [3.777, 8.011, 1.888], [2.518, 3.561, 1.888], [1.259, 0.89, 1.888], [2.518, 7.121, 1.888], [1.259, 4.451, 1.888], [2.518, 0.0, 1.888], [1.259, 8.011, 1.888], [1.259, 5.341, 3.147], [0.0, 2.67, 3.147], [1.259, 8.902, 3.147], [0.0, 6.231, 3.147], [1.259, 1.78, 3.147], [0.0, 9.792, 3.147], [3.777, 5.341, 3.147], [2.518, 2.67, 3.147], [3.777, 8.902, 3.147], [2.518, 6.231, 3.147], [3.777, 1.78, 3.147], [2.518, 9.792, 3.147], [2.519, -0.003, 4.399], [3.775, 8.005, 4.393], [0.0, -0.003, 4.404], [2.521, 7.122, 4.4], [1.264, 8.001, 4.391], [-0.002, 3.555, 4.408], [3.776, 0.886, 4.415], [3.777, 4.452, 4.406], [1.262, 0.884, 4.414], [0.001, 7.127, 4.412], [1.256, 4.45, 4.405], [2.517, 3.558, 4.434], [2.519, 9.757, 5.635], [5.04, 9.754, 5.626], [3.776, 8.896, 5.641], [1.265, 8.892, 5.639], [-0.0, 2.648, 5.684], [3.782, 5.378, 5.666], [2.517, 6.239, 5.661], [1.254, 5.376, 5.665], [3.779, 1.776, 5.721], [1.255, 1.775, 5.72], [2.517, 2.634, 5.73], [5.036, 6.244, 5.69], [2.518, -0.007, 6.797], [-0.0, 3.602, 6.821], [3.762, 4.445, 6.843], [1.273, 4.445, 6.843], [-0.001, 10.613, 6.864], [3.8, 0.794, 6.916], [1.235, 0.793, 6.915], [1.257, 8.012, 6.884], [3.778, 8.013, 6.884], [2.518, 7.159, 6.917], [2.518, 3.625, 6.918], [-0.001, 7.175, 6.98], [-0.001, 9.049, 8.501], [2.518, 5.369, 8.477], [2.518, 0.222, 8.786], [0.001, 4.099, 8.764], [0.0, 1.206, 9.045], [2.517, 8.17, 8.852], [-0.0, 6.539, 9.31], [2.518, 2.878, 9.463], [0.933, 10.153, 10.305], [4.104, 10.154, 10.305], [3.556, 4.722, 10.418], [1.481, 4.721, 10.418], [2.518, 6.605, 11.086], [5.036, 2.996, 11.172], [0.001, 8.285, 11.231], [2.519, 1.173, 11.286], [2.519, 9.263, 11.937], [2.519, 3.821, 12.218], [0.001, 0.396, 12.133], [0.001, 5.651, 12.063], [1.312, 2.102, 13.086], [1.406, 7.431, 12.958], [3.726, 2.102, 13.086], [3.632, 7.431, 12.958], [2.519, 0.303, 13.996], [2.519, 5.655, 14.014], [0.001, 9.156, 13.851], [0.001, 3.841, 13.987], [0.001, 1.254, 14.834], [0.001, 6.518, 14.729], [2.519, 3.06, 14.947], [2.519, 8.375, 14.802], [4.006, 4.741, 15.875], [3.95, 10.101, 15.706], [1.032, 4.741, 15.875], [1.089, 10.101, 15.706], [5.037, 2.928, 16.857], [5.037, 8.265, 16.607], [2.519, 1.09, 16.668], [2.519, 6.381, 16.636], [2.52, 3.905, 17.69], [2.519, 9.159, 17.395], [5.037, 5.723, 17.751], [5.037, 0.31, 17.59]]}}], "notes_on_the_results": {"notes": ["the search could add or remove atoms at the chemical potentials given, as if from a reservoir, and the interface energy includes what that gained; had the two crystals been their only source, with pure elements left over, the same cells would give 4.67 J/m², or less if those elements reacted in turn"]}, "run_times": ["structure search with the learned potential PET-MAD (202 atoms): 1,227 s on 16 vCPUs (AMD EPYC).", "r²SCAN relaxation in our DFT code (202 atoms): 794 s on 16 vCPUs (AMD EPYC).", "r²SCAN single point in our DFT code (202 atoms): 906 s on 16 vCPUs (AMD EPYC)."]}